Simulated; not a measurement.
{"formula": "Rb2PdBi2", "space_group": "Cmcm", "property": "Bader charges", "method": {"name": "r²SCAN+rVV10, with Bader's analysis of the density", "program": "our DFT code", "known_error": "In our tests on over 100 crystals, our DFT code's and VASP's mean charges of an element differed by 0.01 e in the median, and by about 0.3 e at most, in perchlorates, where our DFT code's match a calculation with all the electrons."}, "notes": ["A Bader charge is not an oxidation state: in a salt it's usually smaller, and in an alloy it also counts how the atoms share the space.", "Our own script averages the atoms' charges, and gives any maximum of the density on a bond between two like atoms of a non-metal or metalloid to those atoms.", "The values leave out spin–orbit coupling.", "The remaining notes are on the crystal's structure and ground state.", "With spin–orbit coupling a gap in r²SCAN+rVV10 is usually too narrow, so it needn't be nearer the real one than the gap without."], "caution": "The crystal's structure or ground state is in some doubt; see the notes after the results.", "structure": {"cell": {"a": 7.284, "b": 14.94, "c": 6.667}, "sites": [["Rb", "4c", 0, 0.192, 0.25], ["Rb", "4c", 0, 0.6033, 0.25], ["Pd", "4a", 0, 0, 0], ["Bi", "8g", 0.2041, 0.8931, 0.25]], "relaxed_in": "r²SCAN+rVV10", "starting_structure": "a calculated one, made by putting other elements into a structure from the Materials Project or the Crystallography Open Database and relaxing it with the learned potential PET-OMat"}, "values": {"mean_charges_e": {"Rb": 0.73, "Pd": -0.52, "Bi": -0.47}, "mean_basin_volumes_Å3": {"Rb": 30.6, "Pd": 25.0, "Bi": 47.6}}, "ground_state": {"method": "r²SCAN+rVV10", "program": "our DFT code", "energy_above_hull_meV_per_atom": 0, "magnetic_order": "none"}, "notes_on_the_results": {"notes": ["The remaining notes are on the crystal's structure and ground state.", "Spin–orbit coupling narrows the gap in r²SCAN+rVV10 little, if at all. In our tests on such compounds of Pb, Bi or Po, that gap was typically 20 to 30% narrower than HSE06's, which may itself be too wide."]}, "run_times": {"this_property": ["Our DFT code, r²SCAN+rVV10 single point with Bader charges (10 atoms, 120 k-points): 39 s on 4 vCPUs (Intel Xeon)."]}}